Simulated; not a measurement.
{"formula": "V2O5", "space_group": "Pnma", "property": "point defect", "of": {"defect": "O vacancy", "site": ["O", "4c", 0.2882, 0.25, 0.8826]}, "method": {"name": "r²SCAN+rVV10 supercell at one k-point, searched from several starting structures in PBEsol, corrected for its size, and set against HSE06's band edges", "program": "VASP 6.6.1, with our DFT code for the band edges and the permittivity, and pydefect 0.10.1 for the correction", "known_error": "Seven anion vacancies' levels were 0.6 eV from measured ones on average; formation energies were 0.5 eV off for Schottky and Frenkel pairs, nearly all in halides, and a like calculation of neutral oxygen vacancies was 0.8 eV off."}, "notes": ["In such a compound of V, HSE06's gap may be too wide as well as too narrow, and the levels' depths err with it. The edges' error also passes into the formation energies of charged states, and of those with a shallow or localised carrier.", "The remaining notes are on the crystal's structure and ground state.", "In our tests on thirteen oxides of pentavalent V, the gap in r²SCAN was from 13% narrower than the measured one to 30% wider, and more often wider."], "caution": "Some of these results are doubtful; see the notes after them.", "values": {"host_band_gap_eV": 3.56, "stable_charges": [2, 1, 0], "further_charges_may_be_stable": true, "transition_levels": [{"charges": "+2/+1", "above_valence_band_eV": 2.68, "below_conduction_band_eV": 0.88, "kind": "electron localised at the defect"}, {"charges": "+1/0", "above_valence_band_eV": null, "below_conduction_band_eV": null}], "formation_energy_with_fermi_level_at_valence_band_top_eV": {"+2": -4.01, "+1": -1.33, "0": null}, "formation_energy_with_fermi_level_in_mid_gap_eV": -0.45, "growth_for_these_energies": {"chemical_potentials_from_elements_at_0_K_eV": {"O": -0.83}, "in_equilibrium_with": ["solid V₃O₇ from the Materials Project"]}, "unpaired_electrons": {"+2": 0, "+1": 1}, "capture_of_a_carrier": {"charge_before": 1, "captures": "hole", "zero_phonon_line_eV": 2.68, "relaxation_energy_eV": 0.49, "mean_phonon_energy_meV": 91, "huang_rhys_factor": 5.3, "classical_barrier_to_nonradiative_capture_eV": 2.48, "emission_peak_if_radiative_eV": 2.19, "emission_width_at_300_K_eV": 0.51}}, "structure": {"cell": {"a": 9.897, "b": 3.555, "c": 9.849}, "sites": [["V", "4c", 0.0703, 0.25, 0.1064], ["V", "4c", 0.374, 0.25, 0.0168], ["O", "4c", 0.0711, 0.25, 0.5372], ["O", "4c", 0.2441, 0.25, 0.1437], ["O", "4c", 0.2882, 0.25, 0.8826], ["O", "4c", 0.4359, 0.25, 0.544], ["O", "4c", 0.4955, 0.25, 0.2523]], "relaxed_in": "r²SCAN+rVV10", "starting_structure": "a calculated one from the Materials Project"}, "ground_state": {"method": "r²SCAN+rVV10", "program": "our DFT code", "energy_above_hull_meV_per_atom": 26, "magnetic_order": "none"}, "notes_on_the_results": {"notes": ["Charges from +2 to 0 were calculated, in a supercell of 84 atoms whose images lie 9.8 Å apart. There, at one mean-value k-point, away from Γ, VASP relaxed six defect structures with PBEsol, and then, with r²SCAN+rVV10, the best at each charge that the defect held. A relaxation stops, often at its first step in the second functional, once it is predicted to gain under 4 meV more in the first or 8 meV in the second, and that gain is counted. One that runs out of steps may have up to 50 meV left. The size correction (after Kumagai and Oba) uses a static permittivity of 7 to 21 by axis. Of three sites it is on the one that is lowest at a charge of +2, by 0.03 and 0.03 eV in PBEsol. Its other charges were started only there, and on another site its levels may differ. Of the five sites that O has, only three were calculated.", "Aligned by the mean electrostatic potential, HSE06's valence-band top lies 0.63 eV below r²SCAN+rVV10's, and its conduction-band bottom 0.64 eV above r²SCAN+rVV10's, whose gap is 2.30 eV with the supercell's settings. Unless it is said below, a deep level stays put while those edges move, so its depth changes by that edge's shift.", "At the level (+2/+1) the electron is localised on and around one V (one with 5 O neighbours). Its energy is taken from the orbital that it fills, in the distorted cell with that orbital empty, since r²SCAN would spread it out, and moves with the conduction-band bottom from r²SCAN to HSE06. The level (+1/0) isn't given: a further electron may well be held like the one before it, but this method can't show how deeply. It isn't known whether the defect can turn negative.", "At a charge of +2, its nearest V (at first 1.57 Å away) moves about 0.8 Å outwards. At a charge of +1 the defect has the localised electron. 56% of its orbital is on one V, with 25% on another V nearby. The first V's 5 bonds to O, of 1.59 to 1.94 Å, lengthen by between 0.00 and 0.06 Å.", "By these energies the crystal can't form from O₂ at 1000 K and 1 bar (−1.10 eV for O), so the growth that needs the least of that gas is taken, whether or not it is the best.", "At a charge of +1 the defect can capture a hole from the valence-band top, which frees 2.68 eV. The atoms then move, by 1.5 amu^½ Å in mass-weighted distance, and give 0.49 eV to phonons, so the emission peaks at 2.19 eV. Of that relaxation, 0.26 eV is the correction for the cell's size, mostly for the ions' polarisation beyond it. The motion and its forces are only those within the cell. By the forces that set off that motion, the phonons' mean energy is 91 meV, and so the Huang–Rhys factor is 5.3. That makes the band 0.49 eV wide at half its height in the cold, and 0.51 eV at 300 K. The two states' parabolas cross 2.5 eV up, which is the classical barrier to capture without light. Any error in HSE06's gap passes into these energies. Stiff modes rule the phonons' mean energy, so the Huang–Rhys factor is a lower bound. The hole is taken from its band's edge, though by this method it first traps itself in this crystal, by 0.51 eV, which would lower the zero-phonon line by as much. In our tests in GaN, this method's emission peaks were 0.15 to 0.9 eV too low.", "By this method an electron also traps itself in the perfect crystal, by 0.22 eV, so no more than the rest of its depth binds it to the defect.", "These numbers aren't settled, and are only for information. With the Fermi level at the valence-band top, the formation energy came out at 2.05 eV or less at a charge of 0. A bound isn't a run's energy, but that of the next charge with a weakly bound carrier added.", "With the Fermi level less than 2.00 eV above the valence-band top its energy is below zero, so it would form until it had pushed the Fermi level back.", "The remaining notes are on the crystal's structure and ground state.", "The crystal lies 26 meV per atom above another structure of this formula, one from our own calculations in space group P4/n."]}, "run_times": {"this_property": ["Our DFT code, r²SCAN single point (28 atoms, 32 k-points): 16 s on 4 vCPUs (AMD EPYC).", "Our DFT code, r²SCAN single point (28 atoms, 108 k-points): 9 s on 16 vCPUs (AMD EPYC).", "Our DFT code, r²SCAN single point with band energies, 3 runs (28 atoms, 32 k-points): from 8 s (bands at 30 k-points) to 13 s (bands at 67 k-points) on 16 vCPUs (AMD EPYC), summing to 29 s.", "Our DFT code, r²SCAN single point with band energies (28 atoms, 72 k-points, bands at 4 k-points): 19 s on 4 vCPUs (AMD EPYC).", "Our DFT code, HSE06 single point with band energies (28 atoms, 32 k-points, bands at 2 k-points): 3.0 min on 16 vCPUs (AMD EPYC).", "Our DFT code, r²SCAN DFPT Γ-point phonons, permittivity and Born charges with their ground state (28 atoms, 40 k-points, further k-points of its own for the field's response): 83 s on 16 vCPUs (AMD EPYC).", "pydefect, finite-size charge corrections, 9 runs: 2 to 3 s each on 4 vCPUs, summing to 24 s.", "Its runs, timed or not, include those on the perfect crystal, and any on an element, but not those behind its hull of competing phases."]}}